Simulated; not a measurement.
{"formula": "Sr3GeO5", "space_group": "P4/ncc", "property": "band gap under pressure", "method": {"name": "r²SCAN, from cells of slightly less and more volume with the shape and atoms relaxed, at 0 K", "program": "dft", "known_error": "In our tests of r²SCAN on nine mostly stiff crystals without moments, the gap's dE/d ln V was on average 1.0 eV from the measured one and its dE/dP 7 meV per GPa, though a soft crystal's error per GPa can be many times that."}, "notes": ["The remaining notes are on the crystal's structure and ground state.", "The gap in r²SCAN is typically 20 to 30% too narrow, by our tests."], "caution": "Some of these results are doubtful; see the notes after them.", "values": {"gap_slope_with_pressure_meV_per_GPa": null, "gap_slope_with_log_volume_eV": null, "least_direct_gap_slope_with_log_volume_eV": null, "hydrostatic_bulk_modulus_GPa": 46.9}, "structure": {"origin_choice": 2, "cell": {"a": 7.073, "c": 11.117}, "sites": [["Sr", "4c", 0.25, 0.25, -0.0114], ["Sr", "8f", 0.0559, 0.9441, 0.25], ["Ge", "4b", 0.75, 0.25, 0], ["O", "4c", 0.25, 0.25, 0.2079], ["O", "16g", 0.163, 0.5755, 0.4023]], "relaxed_in": "r²SCAN", "starting_structure": "a calculated one from the Materials Project"}, "ground_state": {"method": "r²SCAN", "program": "dft", "energy_above_hull_meV_per_atom": 6, "band_gap_eV": 3.67, "magnetic_order": "none"}, "notes_on_the_results": {"notes": ["With 2% less and more volume (steps of 0.02 in ln V), and the shape and atoms relaxed, the pressure changes by +1.00 and −0.88 GPa, which is a bulk modulus of 46.9 GPa. Each 1% of volume changes a by 0.53% and c by −0.05%.", "The r²SCAN gap changes by +28 meV when squeezed and by −45 meV when stretched. Those make no single slope. The squeezed side alone gives a dE/d ln V of −1.38 eV and the stretched side −2.27, and neither counts as a result.", "The least direct gap changes by +28 meV when squeezed and by −45 meV when stretched. Those make no single slope. The squeezed side alone gives a dE/d ln V of −1.38 eV and the stretched side −2.27, and neither counts as a result.", "The remaining notes are on the crystal's structure and ground state.", "The crystal's relaxation moved far from the starting structure."]}, "run_times": {"this_property": ["r²SCAN relaxation in a fixed cell, 5 runs (36 atoms, 72 k-points): from 25 s (3 steps) to 47 s (5 steps) on 16 vCPUs (AMD EPYC), summing to 2.8 min.", "r²SCAN single point with band energies, 3 runs (36 atoms, 16 k-points, bands at 21 k-points): 10 to 18 s each on 16 vCPUs (AMD EPYC), summing to 42 s.", "Together these used 57 vCPU-minutes."]}}